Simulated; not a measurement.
{"formula": "Ca3Si4P6", "space_group": "P2_1/m", "property": "refractive index and optical absorption", "method": {"name": "r²SCAN by independent particles, moved to HSE06's gap, without excitons, local fields, phonons or spin–orbit coupling", "program": "dft", "known_error": "In our tests on 54 crystals with direct gaps over 1.2 eV, it missed the refractive index measured below the gap by 3% on average, while Abbe numbers were about a quarter too high, and absorption near the edge was often only half the measured."}, "notes": ["Coordinates of k are in the reciprocal axes of the conventional cell."], "caution": "Some of these results are doubtful; see the notes after them.", "values": {"refractive_index_at_long_wavelengths": 3.05, "electronic_permittivity": 9.29, "refractive_index_at_589_nm": 3.52, "refractive_index_at_589_nm_by_polarisation": {"perpendicular to the ab plane": 3.37, "along b": 3.53, "along a": 3.66}, "birefringence_at_long_wavelengths": 0.167, "birefringence_at_589_nm": 0.286, "abbe_number": null, "onset_of_direct_absorption_at_1_per_μm_eV": 2.02, "onset_above_band_gap_eV": 1.14, "onset_of_direct_absorption_at_10_per_μm_eV": 2.76, "direct_absorption_at_589_nm_per_μm": 1.7, "efficiency_of_an_ideal_solar_cell_0.5_μm_thick_by_direct_absorption_percent": 10.0}, "structure": {"cell": {"a": 7.275, "b": 7.096, "c": 10.765, "beta": 99.85}, "sites": [["Ca", "2e", 0.0034, 0.25, 0.0211], ["Ca", "2e", 0.4167, 0.25, 0.6632], ["Ca", "2e", 0.9098, 0.25, 0.6482], ["Si", "2e", 0.3216, 0.25, 0.3151], ["Si", "2e", 0.8358, 0.25, 0.3166], ["Si", "4f", 0.4758, 0.5767, 0.9038], ["P", "2e", 0.113, 0.25, 0.4446], ["P", "2e", 0.6076, 0.25, 0.4366], ["P", "4f", 0.1891, 0.0028, 0.8118], ["P", "4f", 0.2824, 0.5028, 0.1869]], "relaxed_in": "r²SCAN", "starting_structure": "a guess, made by putting other elements into another crystal's structure, and relaxing or resizing it with learned potentials"}, "ground_state": {"method": "r²SCAN", "program": "dft", "energy_above_hull_meV_per_atom": 59, "magnetic_order": "none"}, "notes_on_the_results": {"notes": ["Every transition is moved up by 0.32 eV, which makes the least direct gap 1.04 eV, as in HSE06. The band gap in HSE06 is 0.88 eV, and without phonons nothing is absorbed between the two.", "The transition across r²SCAN's least direct gap, at a point near k = (0.06, 0, −0.04), is forbidden or nearly so: its Kane energy 2|p|²/m is under 0.01 eV. The first transition at that point whose mean Kane energy is 1 eV or more lies 1.95 eV higher.", "Direct absorption that is under 1 per μm, but can still matter in a thick piece, begins at the least direct gap of 1.04 eV.", "Some polarisation reaches 1 per μm at 1.98 eV, and at 2.07 eV all of them do, a spread of 0.10 eV. The first polarisation lies along b and the last at 44° from a, 90° apart.", "Up to 8 eV, the mean ε₂, smoothed, has a peak of 16 at 4.9 eV.", "Light of 589 nm lies above the direct gap, so the index there is the real part of a complex one, which we haven't tested and which can change fast with the wavelength. The mean index rises by 0.3036 from 656 to 486 nm, for an Abbe number of 8.3, which doesn't count, since the crystal absorbs at or near those wavelengths.", "Sunlight (AM1.5G) offers 52.1 mA/cm² above the band gap of 0.88 eV, of which a film 500 nm thick on a mirror, with no reflection at its front, absorbs 19.1 by direct transitions. With only the radiative loss of a perfect absorber with that gap, a film's efficiency would be 10.0%.", "The onsets share the error of HSE06's gap. In our tests on 27 semiconductors to which it gave under 1 eV, HSE06 missed the measured gap by 0.2 eV on average.", "The remaining notes are on the crystal's structure and ground state.", "At its size, the gap in r²SCAN is typically 20 to 40% too narrow, by our tests, and can be under half the real one."]}, "run_times": {"this_property": ["HSE06 single point with band energies (26 atoms, 36 k-points, bands at 6 k-points): 38 s on 32 vCPUs (AMD EPYC).", "r²SCAN single point with independent-particle optics, 2 runs (26 atoms, 60 k-points): 18 s (1 k-point for the optics, 67 empty bands) and 6.5 min (134 empty bands) on 16 vCPUs (AMD EPYC).", "Together these used 2.2 vCPU-hours."]}}